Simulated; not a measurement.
{"formula": "LaPS4", "space_group": "I4_1/acd", "property": "lattice thermal conductivity", "of": {"temperature_K": 300}, "method": {"name": "the phonons' Boltzmann equation with three-phonon, four-phonon and isotope scattering, and wave-like tunnelling between branches, on forces from r²SCAN+rVV10", "program": "The DFT code, phono3py 4.13 and FourPhonon 1.3, with our own scripts for the force constants", "known_error": "In our test of r²SCAN near 300 K on 44 crystals that are bonded in three dimensions, it lay typically 13% above single crystals' measured values and 50% above polycrystals', and one in ten was off by a factor of 2."}, "notes": ["The crystal is taken as perfectly ordered, and any mixing of its elements on one kind of site, as in a solid solution, would usually lower the conductivity, and greatly if their masses differ widely.", "The conductivity is a mean over directions, for the perfect lattice as it is at 0 K, whether or not that survives to this temperature.", "The force constants were fitted to the forces in 30 randomly displaced supercells, with Born charges found by perturbation theory with r²SCAN.", "The strongest bonds set the cubic forces' share, which says little of a loosely held atom.", "The carriers' medians are weighted by the heat that each mode carries, and that of the free path needn't be the product of the other two. These medians follow whichever modes still carry the heat, so more scattering can raise them.", "Branches are counted from the lowest at each wavevector.", "The phonons' mesh has 150 wavevectors, and a listed mode's share of the heat is that of all its equivalent wavevectors together. The modes nearest Γ also stand for the longer waves that the mesh misses, so their shares, and those of the lowest frequencies, depend on the mesh.", "Tunnelling between branches is in the conductivity, and is left out of the shares of the heat and of the medians.", "The grains' walls are taken to scatter every phonon.", "An element's sites are numbered in the order in which the structure lists them.", "Wavevectors q are in the reciprocal axes of the conventional cell.", "The remaining notes are on the crystal's structure and ground state.", "The gap in r²SCAN+rVV10 is typically 20 to 30% too narrow, by our tests."], "caution": "The crystal's structure or ground state is in some doubt; see the notes after the results.", "values": {"conductivity_W_per_m_K": 2.3, "conductivity_by_axis_W_per_m_K": {"a": 2.3, "b": 2.3, "c": 2.4}, "isotopically_pure_conductivity_W_per_m_K": 2.3, "conductivity_in_100_nm_grains_W_per_m_K": 1.3, "frequency_below_which_heat_is_carried_in_100_nm_grains_cm-1": {"50%": 37, "90%": 82}, "percent_of_heat_by_the_lowest_three_branches_in_100_nm_grains": 64, "lattice_thermal_diffusivity_mm2_per_s": 1.6, "isochoric_heat_capacity_MJ_per_m3_K": 1.45, "heat_carriers": {"median_free_path_nm": 79, "median_speed_km_per_s": 2.2, "median_lifetime_ps": 35, "percent_of_heat_capacity_that_carries_half_the_heat": 0.31}, "frequency_below_which_heat_is_carried_cm-1": {"50%": 29, "90%": 63}, "percent_of_heat_by_frequency_cm-1": {"0 to 20": 22, "20 to 30": 28, "30 to 40": 23, "40 to 50": 9, "50 to 60": 6, "60 to 70": 5, "70 to 80": 2, "80 to 90": 1, "over 90": 4}, "percent_of_heat_by_branch": {"1": 25, "2": 26, "3": 27, "4": 3, "5": 3, "6": 1, "7 to 144": 15}, "modes_that_carry_the_most_heat": [{"branch": 3, "at": "q = (1/5, 0, 0)", "equivalent_wavevectors": 4, "frequency_cm-1": 25, "speed_km_per_s": 4.0, "lifetime_ps": 49, "percent_of_heat": 6.7}, {"branch": 3, "at": "q = (1/5, 0, 1/3)", "equivalent_wavevectors": 8, "frequency_cm-1": 36, "speed_km_per_s": 3.5, "lifetime_ps": 35, "percent_of_heat": 6.1}, {"branch": 2, "at": "q = (1/5, 0, 0)", "equivalent_wavevectors": 4, "frequency_cm-1": 14, "speed_km_per_s": 2.4, "lifetime_ps": 120, "percent_of_heat": 5.8}, {"branch": 1, "at": "q = (1/5, 0, 0)", "equivalent_wavevectors": 4, "frequency_cm-1": 13, "speed_km_per_s": 2.0, "lifetime_ps": 150, "percent_of_heat": 5.2}, {"branch": 3, "at": "q = (0, 0, 1/3)", "equivalent_wavevectors": 2, "frequency_cm-1": 28, "speed_km_per_s": 4.8, "lifetime_ps": 58, "percent_of_heat": 5.2}, {"branch": 1, "at": "q = (1/5, 0, 1/3)", "equivalent_wavevectors": 8, "frequency_cm-1": 18, "speed_km_per_s": 2.1, "lifetime_ps": 75, "percent_of_heat": 4.5}, {"branch": 3, "at": "q = (1/5, 1/5, 0)", "equivalent_wavevectors": 4, "frequency_cm-1": 35, "speed_km_per_s": 3.8, "lifetime_ps": 39, "percent_of_heat": 4.0}, {"branch": 2, "at": "q = (1/5, 0, 1/3)", "equivalent_wavevectors": 8, "frequency_cm-1": 20, "speed_km_per_s": 2.4, "lifetime_ps": 48, "percent_of_heat": 3.8}], "heat_capacity_weighted_anharmonic_linewidth_percent_of_frequency": 1.9, "cubic_forces_at_classical_thermal_displacements_percent_of_harmonic": 17, "four_phonon_percent_of_heat_carrying_phonons_scattering": 6, "tunnelling_percent_of_conductivity": 10}, "structure": {"origin_choice": 2, "cell": {"a": 11.003, "c": 19.516}, "sites": [["La", "8a", 0, 0.25, 0.375], ["La", "8b", 0, 0.25, 0.125], ["P", "16e", 0.0363, 0, 0.25], ["S", "32g", 0.0703, 0.0017, 0.8356], ["S", "32g", 0.095, 0.112, 0.0018]], "relaxed_in": "r²SCAN+rVV10", "starting_structure": "a calculated one from the Materials Project"}, "ground_state": {"method": "r²SCAN+rVV10", "program": "dft", "energy_above_hull_meV_per_atom": 0, "magnetic_order": "none"}, "notes_on_the_results": {"notes": ["The conductivity would be 6% higher without four-phonon scattering, and 1% higher in the relaxation-time approximation.", "Our own correction for the longest sound waves, which phono3py's mesh samples poorly, gives 19% of the conductivity.", "Tunnelling isn't calculated again for the mean values without four-phonon scattering, with one isotope of each element and in grains, but is held at 0.23 W/(m K).", "By the fitted force constants, the lowest optical mode at Γ is 47 cm⁻¹, moving the atoms mostly perpendicular to c, with 66% of its kinetic energy on La (39% on La2 and 27% on La1) and 29% on S (16% on S1 and 13% on S2); and the lowest mode of the waves that double the cell, at the zone-boundary point q = (0, 0, 1), is 28 cm⁻¹, moving the atoms mostly perpendicular to c, with 57% of its kinetic energy on La (31% on La1 and 26% on La2) and 37% on S (23% on S2 and 14% on S1). Under 40 cm⁻¹ the fit can be off by tens of cm⁻¹, and can hide a weak instability.", "A separate calculation of its harmonic spectrum, by frozen waves, found no imaginary mode at its own wavevectors.", "The remaining notes are on the crystal's structure and ground state.", "Learned potentials relaxed some other structures of this formula and put them higher, and DFT didn't calculate them, so one may still be lower."]}, "run_times": {"this_property": ["Drawing of randomly displaced supercells: 4 s on 4 vCPUs (AMD EPYC).", "r²SCAN+rVV10 single point, 34 runs: from 24 s (192 atoms, 1 k-point) to 2.8 min (240 atoms, 4 k-points) on 16 vCPUs (AMD EPYC), summing to 37 min.", "r²SCAN DFPT permittivity and Born charges with their ground state (48 atoms, 16 k-points, further k-points of its own for the field's response): 52 s on 16 vCPUs (AMD EPYC).", "phono3py and FourPhonon, phonon Boltzmann transport with three-phonon scattering and randomly sampled four-phonon processes, after a fit of force constants to given forces (48 atoms, 150 three-phonon q-points): 13 min on 16 vCPUs (AMD EPYC).", "Together these used 13 vCPU-hours."]}}